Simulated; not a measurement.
{"formula": "Mn2ZrF8", "space_group": "I-4", "property": "refractive index and optical absorption", "method": {"name": "r²SCAN+U by independent particles, moved to HSE06's gap, without excitons, local fields, phonons or spin–orbit coupling", "program": "dft", "known_error": "We have no test on magnets, and in our tests on 54 other crystals with direct gaps over 1.2 eV, it missed the refractive index measured below the gap by 3% on average."}, "notes": ["In a magnet one shift for all transitions is crude, and those within an ion's own shell, which colour many such crystals, are missing.", "The onsets share the error of HSE06's gap. We have no test on such salts of divalent manganese, and in our tests on ten ionic halides without moments, to which it gave 4 to 6 eV, HSE06 was 1.1 to 2.6 eV narrower than the measured band gap.", "The remaining notes are on the crystal's structure and ground state.", "In our tests on five chlorides and bromides, the gap in r²SCAN with a U was up to 1.5 eV too narrow. We have tested no fluoride, whose gap may be several eV too narrow.", "r²SCAN+U can choose the wrong magnetic order, or give one to a crystal that really has none."], "caution": "Some of these results are doubtful; see the notes after them.", "structure": {"cell": {"a": 4.996, "c": 10.87}, "sites": [["Mn", "4e", 0, 0, 0.3229], ["Zr", "2a", 0, 0, 0], ["F", "8g", 0.182, 0.189, 0.1682], ["F", "8g", 0.2241, 0.7627, 0.5612]], "relaxed_in": "r²SCAN+U (U = 1.7 eV on Mn)", "starting_structure": "a calculated one from the Open Quantum Materials Database"}, "values": {"refractive_index_at_long_wavelengths": 1.56, "electronic_permittivity": 2.44, "refractive_index_at_589_nm": 1.58, "refractive_index_at_589_nm_by_polarisation": {"across c": 1.58, "along c": 1.57}, "birefringence_at_long_wavelengths": 0.007, "birefringence_at_589_nm": 0.008, "abbe_number": 67, "onset_of_direct_absorption_at_1_per_μm_eV": 6.42, "onset_above_band_gap_eV": 0.55, "onset_of_direct_absorption_at_10_per_μm_eV": 6.89, "direct_absorption_at_589_nm_per_μm": 0, "efficiency_of_an_ideal_solar_cell_0.5_μm_thick_by_direct_absorption_percent": 0.0}, "ground_state": {"method": "r²SCAN+U", "program": "dft", "energy_above_hull_meV_per_atom": 0, "magnetic_order": "antiferromagnetic"}, "notes_on_the_results": {"notes": ["Every transition is moved up by 1.22 eV, which makes the least direct gap 5.88 eV, as in HSE06. That is also its band gap.", "The transition across r²SCAN+U's least direct gap is forbidden or nearly so: its Kane energy 2|p|²/m is under 0.01 eV. The first transition at that point whose mean Kane energy is 1 eV or more lies 2.97 eV higher.", "Direct absorption that is under 1 per μm, but can still matter in a thick piece, begins at the least direct gap of 5.88 eV.", "Some polarisation reaches 1 per μm at 6.00 eV, but from 6.09 to 6.41 eV none does, and only at 6.67 eV do they all. By axis, it is first reached at 6.00 eV across c and 6.67 eV along c. In between, the strongest absorption falls back to 0.29 per μm, at 6.16 eV.", "Up to 13 eV, the mean ε₂, smoothed, has peaks of 1.3 at 7.3 eV and 3.2 at 11.9 eV.", "A weaker band lies below the main absorption, and the onset at 1 per μm may be either's.", "The remaining notes are on the crystal's structure and ground state.", "The crystal's structure is within 0.1 Å of space group I-42m."]}, "run_times": {"this_property": ["HSE06 single point with band energies (22 atoms, 18 k-points, bands at 4 k-points, spin-polarised): 55 s on 16 vCPUs (AMD EPYC).", "r²SCAN+U single point with independent-particle optics, 2 runs (22 atoms, 144 k-points, spin-polarised): 35 s (1 k-point for the optics, 70 empty bands) and 10 min (91 empty bands) on 16 vCPUs (AMD EPYC).", "Together these used 3.2 vCPU-hours."]}}